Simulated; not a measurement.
{"formula": "RbTl(BH4)2", "space_group": "R-3m", "property": "Bader charges", "method": {"name": "r²SCAN, with Bader's analysis of the density", "program": "our DFT code", "known_error": "In our tests on over 100 crystals, our DFT code's and VASP's mean charges of an element differed by 0.01 e in the median, and by about 0.3 e at most, in perchlorates, where our DFT code's match a calculation with all the electrons."}, "notes": ["A Bader charge is not an oxidation state: in a salt it's usually smaller, and in an alloy it also counts how the atoms share the space.", "Our own script averages the atoms' charges, and gives any maximum of the density on a bond between two like atoms of a non-metal or metalloid to those atoms.", "The values leave out spin–orbit coupling.", "The remaining notes are on the crystal's structure and ground state.", "The gap in r²SCAN is typically 20 to 30% too narrow, by our tests.", "With spin–orbit coupling a gap in r²SCAN is usually too narrow, so it needn't be nearer the real one than the gap without."], "values": {"mean_charges_e": {"Rb": 0.86, "Tl": 0.76, "B": 1.79, "H": -0.65}, "mean_basin_volumes_Å3": {"Rb": 27.8, "Tl": 32.3, "B": 4.1, "H": 11.2}}, "structure": {"cell": {"a": 4.903, "c": 23.119}, "sites": [["Rb", "3a", 0, 0, 0], ["Tl", "3b", 0, 0, 0.5], ["B", "6c", 0, 0, 0.2492], ["H", "6c", 0, 0, 0.3023], ["H", "18h", 0.136, 0.864, 0.7687]], "relaxed_in": "r²SCAN", "starting_structure": "a calculated one, made by putting other elements into a structure from the Materials Project or the Crystallography Open Database and relaxing it with the learned potential PET-OMat"}, "ground_state": {"method": "r²SCAN", "program": "our DFT code", "energy_above_hull_meV_per_atom": 6, "magnetic_order": "none"}, "run_times": {"this_property": ["Our DFT code, r²SCAN single point with Bader charges (12 atoms, 256 k-points): 11 s on 4 vCPUs (Intel Xeon)."]}}